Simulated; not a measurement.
{"formula": "NbWMo2B4", "space_group": "Amm2", "property": "relaxed structure and formation energy", "method": {"name": "r²SCAN", "program": "dft", "known_error": "On alloys and other crystals with few anions or none in our tests, it missed measured formation enthalpies by 0.05 eV per atom and volumes by 1.5% on average. Its competing phases and elements may have used any of our builds. Put on one zero, their energies agreed within 0.13 meV per atom in nine of ten, but about one magnetic run in fifty ended in another state."}, "notes": ["A learned potential took the relaxation's first steps, and DFT finished it. No distortion of lower symmetry was looked for, except any that an order of spins or orbitals brings, so the crystal may be unstable against one.", "The values with spin–orbit coupling rest on a further run, with no atom moved. All the others leave it out.", "The hull is built from a list of measured and predicted phases of these elements, in the same method. Most of those were relaxed by a learned potential and then loosely by DFT, which in a few left the potential's cell as it was.", "In our tests the cohesive energies of 22 transition metals missed by 0.4 eV per atom on average, and a compound carries its elements' errors in proportion.", "The states at the Fermi level are averaged over about 0.1 eV.", "A label such as B1 counts that element's sites, in the structure's order.", "Our list of phases has no other structure of this formula, so none was compared."], "values": {"formation_energy_eV_per_atom": -0.573, "energy_above_hull_meV_per_atom": 6, "cohesive_energy_eV_per_atom": 6.88, "band_gap_eV": 0.0, "states_at_fermi_level_per_eV_per_atom": 0.37, "unenhanced_sommerfeld_coefficient_mJ_per_K2_per_mol_of_atoms": 0.88, "density_g_per_cm3": 10.06, "volume_Å3_per_atom": 10.56, "magnetic_order": "none", "formation_energy_with_spin_orbit_eV_per_atom": -0.566, "band_gap_with_spin_orbit_eV": 0.0, "states_at_fermi_level_with_spin_orbit_per_eV_per_atom": 0.38, "dimensions_of_bonding": 3, "is_polar": true, "nearest_neighbours_Å": {"B–B": 1.84, "Mo–B": 2.32, "W–B": 2.33, "Nb–B": 2.36}, "neighbours": {"Nb": "7 B (4 at 2.36, 2 at 2.37 and 1 at 2.52 Å), 6 Mo (4 at 2.86 and 2 at 2.94 Å), 2 W at 3.10 Å and 2 Nb at 3.19 Å", "W": "7 B (4 at 2.33, 2 at 2.37 and 1 at 2.52 Å), 6 Mo (4 at 2.85 and 2 at 2.90 Å), 2 Nb at 3.10 Å and 2 W at 3.19 Å", "Mo": "7 B (2 at 2.32, 4 at 2.36 and 1 at 2.53 Å), 3 W (2 at 2.85 and 1 at 2.90 Å), 3 Nb (2 at 2.86 and 1 at 2.94 Å) and 4 Mo (1 at 3.05, 1 at 3.14 and 2 at 3.19 Å)", "B1": "2 B at 1.86 Å (114° apart), 4 Mo at 2.36 Å and 3 Nb (2 at 2.37 and 1 at 2.52 Å)", "B2": "2 B at 1.84 Å (113° apart), 4 Mo at 2.32 Å and 3 W (2 at 2.37 and 1 at 2.52 Å)", "B3": "2 B at 1.84 and 1.86 Å (113° apart), 2 W at 2.33 Å, 2 Nb at 2.36 Å and 3 Mo (2 at 2.36 and 1 at 2.53 Å)"}, "lowest_mixture_of_other_formulas": [{"formula": "MoB", "space_group": "I4_1/amd", "share_of_atoms": 0.5, "formation_energy_eV_per_atom": -0.525, "structure_is_from": "the Materials Project"}, {"formula": "NbWB2", "space_group": "Amm2", "share_of_atoms": 0.5, "formation_energy_eV_per_atom": -0.634, "structure_is_from": "the Materials Project"}], "energy_above_that_mixture_meV_per_atom": 6}, "structure": {"cell": {"a": 6.196, "b": 3.19, "c": 8.547}, "sites": [["Nb", "2a", 0, 0, 0], ["W", "2b", 0.5, 0, 0.0025], ["Mo", "4c", 0.2537, 0, 0.2912], ["B", "2a", 0, 0, 0.7054], ["B", "2b", 0.5, 0, 0.7072], ["B", "4c", 0.2524, 0, 0.5874]], "relaxed_in": "r²SCAN", "before_relaxation": {"source": "a calculated one, made by putting other elements into a structure from the Materials Project or the Crystallography Open Database and relaxing it with the learned potential PET-OMat", "space_group": "Amm2", "cell": {"a": 6.217, "b": 3.2, "c": 8.587}, "sites": [["Nb", "2a", 0, 0, 0], ["W", "2b", 0.5, 0, 0.0026], ["Mo", "4c", 0.2542, 0, 0.2907], ["B", "2a", 0, 0, 0.7063], ["B", "2b", 0.5, 0, 0.707], ["B", "4c", 0.2529, 0, 0.5875]]}}, "notes_on_the_results": {"notes": ["The formation energy is relative to bcc Nb, bcc W, bcc Mo and α-rhombohedral B.", "No lower state came from starting with parallel or opposed spins."]}, "run_times": {"relaxation_and_ground_state": ["The learned potential PET-MAD, first guess at the structure, which DFT may not use (8 atoms): 14 s on 4 vCPUs (AMD EPYC).", "r²SCAN single point, 8 runs (8 atoms): from 9 s (400 k-points, light settings) to 19 s (1,024 k-points) on 4 vCPUs (AMD EPYC), summing to 1.8 min.", "r²SCAN single point, 4 runs (16 atoms, spin-polarised, light settings): from 11 s to 15 s (both of those: 192 k-points) on 16 vCPUs (AMD EPYC), summing to 53 s.", "r²SCAN relaxation, 2 runs (8 atoms): 9 s (480 k-points, 7 steps) and 11 s (1,024 k-points, 5 steps) on 16 vCPUs (AMD EPYC).", "r²SCAN single point with band energies (8 atoms, 540 k-points, bands at 404 k-points): 11 s on 16 vCPUs (AMD EPYC).", "r²SCAN single point with density of states (8 atoms, 300 k-points, 2,400-point k-mesh for the density of states): 11 s on 16 vCPUs (AMD EPYC).", "r²SCAN+SOC single point with density of states (8 atoms, 300 k-points, 2,400-point k-mesh for the density of states): 27 s on 16 vCPUs (AMD EPYC).", "Together these used 40 vCPU-minutes."]}}